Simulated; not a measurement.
{"formula": "YScAu4Zn2", "space_group": "R-3m", "property": "optical response and colour of a metal", "method": {"name": "r²SCAN", "program": "dft", "known_error": "In our tests on 21 metals, its reflectance near 633 nm missed the measured one by 4 percentage points in the median, but by 19 to 28 in copper, TiN and AuAl₂, and in an earlier test by 38 in VN."}, "notes": ["The spectrum is that of independent particles, without local fields or spin–orbit coupling. The free electrons' damping isn't calculated, but taken as 0.1 eV. The transitions between bands are smeared by 0.1 eV, and their lifetimes, which would smooth peaks and dips, are left out.", "A reflectance is a flat surface's at normal incidence, and the colour is that of its mirror reflection in daylight. They and ε are means over polarisations. The film is free-standing and has that mean ε, and the sunlight is AM1.5G. The sphere is far smaller than the wavelength, and a value for a range is a mean over photon energy.", "r²SCAN puts the filled d bands of Au too high, so any transitions from them begin too low, in a true metal by some tenths of an eV.", "The lowest plasmon is taken as the first energy at which ε₁ rises through zero with an ε₂ under 2, or under 5 if that zero is sharp. The strongest peak of energy loss can lie far higher. Over 8 eV ε₁ often grazes zero, so the plasmon can be many eV wide, and another zero could have counted. Its energy hasn't been tested against measurement."], "structure": {"cell": {"a": 4.555, "c": 24.897}, "sites": [["Y", "3a", 0, 0, 0], ["Sc", "3b", 0, 0, 0.5], ["Au", "6c", 0, 0, 0.1226], ["Au", "6c", 0, 0, 0.3891], ["Zn", "6c", 0, 0, 0.2434]], "relaxed_in": "r²SCAN", "starting_structure": "a calculated one from the Alexandria database"}, "values": {"unscreened_plasma_energy_of_free_electrons_eV": 5.94, "least_unscreened_plasma_energy_over_polarisations_eV": 4.88, "polarisation_of_plasmon_and_onset": "across c", "lowest_plasmon_eV": 12.05, "interband_onset_eV": null, "reflectance_percent": {"450 nm": 51, "550 nm": 57, "633 nm": 67, "650 nm": 69}, "permittivity_at_633_nm": {"ε1": -8.1, "ε2": 9.3}, "interband_ε2": {"0.5 eV": 86, "0.75 eV": 40, "1 eV": 22, "1.25 eV": 15, "1.5 eV": 12, "2 eV": 8.8, "3 eV": 8.0, "5 eV": 7.5}, "plasmonic_quality_−ε1/ε2_at_633_nm": 0.87, "colour_CIELAB": {"L*": 81, "a*": 3, "b*": 7, "C*": 7}, "sunlight_absorbed_by_an_opaque_piece_percent": 30, "daylight_through_a_10_nm_film_percent": 38, "width_of_hyperbolic_range_eV": 0.0, "absorption_of_a_small_sphere_in_water_um2_per_um3": {"400 to 700 nm": 27, "700 to 1350 nm": 4.0}, "mean_interband_ε2_from_800_to_2500_nm": 29}, "ground_state": {"method": "r²SCAN", "program": "dft", "energy_above_hull_meV_per_atom": 58, "magnetic_order": "none"}, "notes_on_the_results": {"notes": ["The free electrons' plasma energy is 5.94 eV (6.4 across c and 4.9 along c). The plasmon is given for light polarised across c, where the crystal conducts best. That polarisation's ε₁ first rises through zero at 3.40 eV, but with an ε₂ of 5.4 that is too damped to count as a plasmon. The lowest zero that is sharp, or has little loss, is the plasmon at 12.05 eV.", "Up to 8 eV, the mean ε₂ of the transitions between bands has a local peak of 9.1 at 5.4 eV. For light polarised across c, the ε₂ of the transitions between bands is already over 1 at 0.3 eV, the lowest energy that is looked at, so no onset is given. A clear window, in which it stays under 1 just above the plasmon, is looked for only where the plasmon lies under 5 eV.", "At 633 nm, by axis, ε is −11 + 7.0i across c and −3.1 + 14i along c. Depending on the polarisation, it reflects 74% across c and 53% along c, a contrast of 21 points.", "The absorption of a small sphere of it in water has no strong, clear peak between 0.5 and 5 eV. The sphere's plasmon needs ε₁ near −3.5 and a small ε₂.", "From 3.41 eV to 4.26 eV, ε₁ is negative for one polarisation and positive for another, and that is the widest of several such stretches. But to count as hyperbolic it has to be larger in size than ε₂ in both, and no such range is 0.05 eV wide. Within that stretch it comes nearest at 3.76 eV, where ε is 1.6 + 6.7i across c and −2.0 + 6.6i along c."]}, "run_times": {"this_property": ["r²SCAN single point with independent-particle optics (8 atoms, 400 k-points, 117 bands, k·p interpolation between the k-points): 58 s on 4 vCPUs (AMD EPYC)."]}}